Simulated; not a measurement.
{"formula": "NiP2O6", "space_group": "C2/c", "property": "surface energy and band edges", "of": {"face": "(1 1 0)", "termination": "Ni, with half a plane of Ni at 0.36 Å and O at 0.90 Å beneath it as cut"}, "method": {"name": "r²SCAN+U (U = 2.4 eV on Ni) on a slab, with HSE06 for the band edges that are marked so", "program": "dft", "known_error": "Magnets with a gap are untested, and on ten faces of other crystals ionisation energies were on average 0.8 eV too low in r²SCAN and 0.4 eV off in HSE06, and up to 1.7 and 1.1 too low. No slab in those tests had a U."}, "notes": ["The slab was started in the crystal's magnetic order, and no other was tried at the face.", "The band edges are the crystal's own, and leave out the face's states in the gap.", "The moments are sizes, for each element's outermost atoms, however deep those lie. Each is within a sphere whose radius is about 0.4 of its atom's shortest bond, so a change in that bond at the face changes the value by that alone.", "The cut isn't flat, but goes round some atoms.", "The cut breaks 13.9 Ni–O (2.01 to 2.11 Å) bonds per nm², for the two new faces together.", "With a U, the d or f electrons at a face may have several states, and no other was sought.", "The slab is bare and stoichiometric. A learned potential (PET-OMat) chose its cut and starting positions, from which r²SCAN+U relaxed it, with its middle held. A reconstruction may have been missed.", "The remaining notes are on the crystal's structure and ground state.", "In our tests on oxides of divalent Mn or Ni, the gap in r²SCAN with a U was mostly too narrow, by up to 1.8 eV.", "r²SCAN+U can choose the wrong magnetic order, or give one to a crystal that really has none."], "caution": "Some of these results are doubtful; see the notes after them.", "structure": {"cell": {"a": 11.643, "b": 8.23, "c": 9.891, "beta": 118.56}, "sites": [["Ni", "4c", 0.25, 0.25, 0], ["Ni", "4e", 0, 0.5569, 0.25], ["P", "8f", 0.0104, 0.2392, 0.4773], ["P", "8f", 0.1974, 0.0081, 0.6977], ["O", "8f", 0.0334, 0.3826, 0.4057], ["O", "8f", 0.0485, 0.2576, 0.9164], ["O", "8f", 0.0753, 0.1089, 0.1522], ["O", "8f", 0.146, 0.1451, 0.5674], ["O", "8f", 0.2002, 0.4158, 0.823], ["O", "8f", 0.2346, 0.0755, 0.8505]], "relaxed_in": "r²SCAN+U (U = 2.4 eV on Ni)", "starting_structure": "a calculated one from the Materials Project", "slab": {"atoms": 216, "thickness_A": 19.2, "surface_cell": {"a": 9.89, "b": 13.82, "gamma": 108.2}}}, "values": {"surface_energy_J_per_m2": 0.9, "ionisation_energy_eV": 7.57, "electron_affinity_eV": 2.83, "ionisation_energy_hse06_eV": 8.24, "electron_affinity_hse06_eV": 2.29, "gap_at_face_eV": 1.98, "filled_surface_states_above_valence_top_eV": 0.31, "empty_surface_states_below_conduction_bottom_eV": 2.44, "tensile_surface_stress_averaged_over_directions_N_per_m": -0.9, "outer_atoms_move_out_from_slab_middle_A": {"Ni": {"least": -1.32, "greatest": -0.78}}, "moment_within_spheres_of_topmost_atoms_μB": {"Ni": 1.65}, "their_moment_within_spheres_in_the_crystal_μB": {"Ni": 1.75}}, "ground_state": {"method": "r²SCAN+U", "program": "dft", "energy_above_hull_meV_per_atom": 0, "magnetic_order": "antiferromagnetic"}, "notes_on_the_results": {"notes": ["Relaxing moves Ni atoms by up to 1.7 Å, so the values are of a face that has rearranged, and may no longer end as it was cut.", "The surface energy isn't converged with thickness, or else the two slabs' spins or orbitals are in different states: a thinner slab gives 0.98 J/m².", "Another cut of this face gives 0.83 J/m²."]}, "run_times": {"this_property": ["The learned potential PET-OMat, first guess at the structure, which DFT may not use (72 atoms): 11 s on 4 vCPUs (AMD EPYC).", "The learned potential PET-OMat, screening and relaxations of candidate slabs, 6 runs: from 9 s (at most 96 atoms) to 16 min (at most 200 atoms, 7 faces) on 16 vCPUs (AMD EPYC), summing to 33 min.", "r²SCAN+U relaxation in a fixed cell, 8 runs (4 k-points, spin-polarised, cell with vacuum): from 6.0 min (144 atoms, 7 steps) to 2.3 h (216 atoms, 46 steps) on 16 vCPUs (Intel Xeon), summing to 4.0 h.", "r²SCAN+U single point, 16 runs (spin-polarised): from 26 s (72 atoms, 18 k-points) to 18 min (216 atoms, 6 k-points, cell with vacuum) on 16 vCPUs (Intel Xeon), summing to 83 min.", "r²SCAN+U single point with band energies, 6 runs (spin-polarised): from 19 s (72 atoms, 8 k-points, bands at 1 k-point) to 40 min (216 atoms, 6 k-points, bands at 17 k-points, cell with vacuum) on 16 vCPUs, summing to 2.0 h.", "HSE06 single point with band energies (72 atoms, 8 k-points, bands at 2 k-points, spin-polarised): 1.7 min on 32 vCPUs (AMD EPYC).", "HSE06 single point, 4 runs (144 atoms, spin-polarised, cell with vacuum): from 11 min (2 k-points) to 29 min (4 k-points) on 16 vCPUs (Intel Xeon), summing to 79 min.", "Together these used 149 vCPU-hours.", "These runs were for 4 cuts of its faces together."]}}